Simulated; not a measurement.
{"material": "amorphous SiO₂/largely crystalline HfO₂ with an oxide layer of 75% Ta and 25% Pr", "family": "dipole layers between amorphous silica and largely crystalline hafnia", "design": {"dopant": "Pr", "codopant": "Ta", "share": 75}, "added_cations_1e14_per_cm2": {"Pr": 1.81, "Ta": 5.44}, "method": "Learned potentials made this structure. NEP89 quenched the two films, and PET-MAD relaxed them, and then, with every mass set to 25 u, melted the middle of the stack at 5000 K, held it at 3200 K for 4.5 ps, cooled it to 1400 K in 9 ps and then to 100 K, and relaxed it. r²SCAN in our DFT code at 500 eV (PAW, Γ point, dipole correction) then relaxed it for up to 12 steps, towards 0.12 eV/Å. Atoms tagged 0 stayed where the potentials put them, and those tagged 2 moved as one body. The undoped stacks' and crystalline oxides' values were calculated beforehand in our DFT code, with the same PAW files. A threshold shift is the vacuum step of a blank, which is the same stack with a layer of HfO₂, less this stack's. The learned potential is poor for open 4f shells, so it melted La in place of Pr, and only the DFT relaxation tells the two apart. There Pr is trivalent, with its 4f electrons held in the core, so their levels are left out of the gap.", "check_against_measurements": "This method missed its check: for six elements, differences between mean shifts were 0.32 V off, where 0.25 was allowed and predicting no change gives 0.44. That supports a large change's direction, and not its size. The other quantities are unchecked. No measured shift was compared for Pr.", "limits": "There is no silicon channel, gate metal or fixed charge, and the layer was put at the interface by hand. The potentials have no explicit long-range electrostatics. PET-MAD's energies favour large dipoles more than r²SCAN's do, so it probably exaggerates differences between layers. The slab's free faces can set its gap. The melt's height is fixed by an assumed volume for each oxide, which the added thickness mostly repeats.", "note": "This is one small glass. Its step scatters from glass to glass by 0.6 to 1.2 V, depending on the layer, so only the mean of many is a prediction. A state's shares are as our DFT code divides it among the atoms, and another division would give other shares.", "caution": "Some of these results are doubtful; see the notes after them.", "zero_of_the_shifts": "The blank only adds HfO₂ to HfO₂, which should shift nothing, yet its vacuum step lies 0.26 ± 0.05 V from that of the stack with no layer, for an unknown cause. So the zero of these shifts is unsure by about that much, and those from the blank were mostly more negative than the measured ones. This layer's mean shift is negative from the blank and positive from the stack with no layer, so the calculation doesn't show which way it moves a threshold.", "threshold_shift_of_all_cells_V": {"mean": -0.26, "standard_error": 0.074, "cells": 127, "mean_from_the_stack_with_no_layer": 0.009}, "r2SCAN": {"vacuum_step_hafnia_less_silica_eV": -2.283, "slab_gap_eV": 3.961, "highest_filled_state_shares": {"O": 0.95, "Si": 0.03, "Hf": 0.0, "Ta": 0.01, "Pr": 0.01}, "lowest_empty_state_shares": {"O": 0.35, "Si": 0.0, "Hf": 0.2, "Ta": 0.45, "Pr": 0.01}, "threshold_shift_V": 0.988, "largest_force_left_eV_per_angstrom": 0.118, "dopants": {"Pr": {"effective_coordination_number": 5.63, "oxygen_bond_angstrom": 2.396, "share_of_its_oxygens_on_Si": 0.17, "share_of_its_oxygens_on_Hf": 0.75}, "Ta": {"effective_coordination_number": 4.85, "oxygen_bond_angstrom": 1.937, "share_of_its_oxygens_on_Si": 0.17, "share_of_its_oxygens_on_Hf": 0.73}}, "Si_O_Si_bridges": 44, "oxygens_on_one_Si": 8, "O_O_bonds": 0}, "structure_from_the_learned_potentials": {"cell_angstrom": [10.5, 10.5, 30.0], "elements": "O O Si O O O O Si O O O Si O O O Si O Si Si O O O O O O O Si O Si Si O O O Si O O Si O Si O Si O O O O Si O O Si O Si O O O O Si O O Si O O Si Si O O Si Si O Si Si O O O O Hf O O O O O O O O O Hf Hf O Hf Hf O O Hf O Hf O O O Hf O Hf Hf O O O O O O Hf Hf O O O Hf Hf O O Hf O Hf O O Hf O O O Hf O O O O Hf Hf O Hf O O O Hf O O O O Hf Hf Ta O O O Ta Ta O O Pr O O Ta O O Ta O O O O O Ta O O Pr O O", "tags": "10001001100001100100101100100110101011111001100111110011100001001111001122121112221222121112211211212121222122111212121122221221111222112111212111111111111111111111111111", "positions_angstrom": [[6.297, 9.034, 10.071], [10.329, 9.98, 5.621], [3.38, 1.358, 6.324], [6.757, 5.049, 8.518], [0.91, 9.37, 9.987], [6.169, 8.656, 5.821], [4.841, 9.188, 8.004], [2.087, 9.507, 11.083], [5.582, 6.679, 13.527], [3.032, 5.545, 5.396], [8.821, 7.913, 5.697], [7.364, 7.682, 6.365], [7.902, 3.769, 6.549], [8.188, 7.175, 10.291], [2.866, 2.259, 10.279], [0.332, 0.782, 6.44], [10.494, 8.426, 7.73], [4.124, 2.099, 9.318], [10.331, 9.633, 8.819], [9.469, 2.91, 8.546], [9.152, 4.661, 10.621], [4.723, 3.605, 9.146], [6.026, 5.559, 10.926], [5.122, 0.864, 9.714], [10.488, 4.592, 6.841], [1.016, 7.548, 5.431], [10.148, 3.642, 9.848], [3.54, 8.05, 6.059], [9.413, 3.357, 6.985], [5.522, 5.45, 12.484], [6.142, 4.072, 13.275], [0.295, 0.471, 8.043], [3.178, 4.158, 14.451], [10.304, 8.426, 6.099], [4.162, 9.179, 14.125], [1.853, 0.997, 6.004], [7.797, 0.748, 14.168], [8.226, 6.09, 12.69], [1.712, 2.017, 11.353], [4.026, 4.898, 12.111], [6.326, 2.606, 12.415], [9.912, 2.078, 6.117], [6.963, 6.157, 6.061], [6.55, 3.092, 10.86], [0.874, 4.593, 9.315], [3.625, 4.202, 6.162], [1.872, 6.428, 7.562], [1.919, 8.33, 12.196], [7.675, 8.42, 9.447], [3.567, 9.376, 10.385], [6.041, 4.326, 9.842], [7.673, 1.938, 13.053], [3.558, 1.579, 7.931], [3.666, 2.724, 5.473], [1.997, 3.068, 12.543], [4.928, 9.745, 9.543], [0.558, 2.168, 15.05], [4.324, 0.111, 5.857], [2.386, 6.914, 6.078], [5.187, 4.408, 6.53], [7.48, 7.823, 7.964], [0.976, 7.083, 12.631], [4.714, 9.126, 6.402], [2.556, 3.998, 7.386], [7.758, 1.423, 15.744], [8.955, 6.164, 11.281], [2.734, 4.456, 12.929], [1.846, 0.461, 11.805], [6.7, 4.818, 6.907], [1.29, 4.928, 7.798], [10.396, 6.903, 11.464], [8.811, 9.607, 9.384], [6.409, 5.693, 24.539], [1.159, 8.447, 22.779], [2.906, 3.213, 19.165], [1.15, 5.72, 22.588], [2.908, 6.95, 20.079], [1.343, 9.623, 18.883], [10.015, 4.585, 20.924], [4.662, 8.449, 22.767], [4.661, 0.474, 22.582], [6.409, 0.443, 24.535], [6.55, 8.087, 16.295], [2.906, 5.695, 24.533], [9.911, 9.567, 23.076], [8.157, 1.73, 24.172], [4.32, 7.876, 17.339], [8.158, 6.979, 24.169], [1.243, 0.376, 20.459], [2.997, 1.672, 20.415], [4.599, 4.395, 19.062], [4.659, 1.732, 24.166], [4.657, 3.198, 22.777], [6.558, 3.348, 19.43], [6.356, 4.72, 20.93], [9.908, 8.132, 24.604], [0.606, 2.092, 19.684], [7.944, 0.406, 20.408], [6.406, 8.135, 24.591], [4.6, 5.812, 20.444], [4.658, 6.984, 24.161], [4.658, 9.639, 18.955], [6.406, 2.884, 24.6], [6.596, 3.384, 17.346], [1.154, 3.195, 22.776], [9.906, 5.69, 24.539], [8.164, 8.444, 22.779], [10.162, 8.382, 18.111], [9.904, 4.314, 23.069], [9.905, 2.882, 24.597], [5.827, 7.146, 19.485], [9.805, 7.202, 16.514], [1.135, 5.766, 20.471], [2.905, 4.315, 23.069], [9.814, 10.095, 20.824], [2.912, 8.134, 24.59], [6.042, 1.344, 17.066], [9.912, 0.442, 24.548], [9.733, 1.127, 16.084], [8.095, 8.138, 18.619], [2.906, 2.884, 24.596], [2.912, 9.567, 23.065], [8.164, 0.468, 22.591], [4.66, 5.719, 22.584], [8.418, 2.182, 19.552], [1.157, 1.731, 24.168], [2.913, 0.443, 24.533], [2.874, 4.529, 20.938], [1.164, 4.489, 18.895], [6.427, 9.7, 20.964], [4.656, 7.512, 15.278], [6.408, 4.316, 23.071], [8.155, 3.191, 22.776], [1.155, 6.981, 24.168], [6.362, 1.785, 20.795], [9.87, 10.136, 17.29], [8.156, 5.718, 22.587], [2.992, 8.463, 18.792], [2.632, 2.678, 17.268], [2.96, 9.705, 20.927], [1.154, 0.472, 22.587], [10.394, 7.196, 19.846], [6.415, 9.567, 23.066], [4.729, 0.536, 20.431], [2.188, 2.887, 15.473], [9.789, 2.799, 17.305], [2.761, 7.005, 15.154], [8.265, 4.61, 18.972], [9.86, 3.441, 19.003], [1.09, 6.571, 15.843], [4.976, 1.898, 18.742], [4.942, 10.492, 16.243], [8.142, 6.477, 20.335], [5.446, 2.344, 15.311], [3.032, 1.352, 14.753], [6.276, 4.149, 15.58], [1.704, 5.659, 12.776], [0.254, 2.436, 10.754], [6.216, 8.576, 18.1], [0.262, 7.248, 14.115], [7.01, 10.451, 18.36], [7.857, 5.016, 15.322], [6.564, 10.254, 14.048], [1.135, 4.763, 15.937], [4.673, 0.437, 14.344], [5.086, 1.603, 12.719], [1.565, 7.48, 17.536], [8.228, 7.19, 14.617], [5.144, 5.519, 15.898], [9.242, 0.079, 14.339]]}, "structure_after_r2SCAN": {"cell_angstrom": [10.5, 10.5, 30.0], "elements": "O O Si O O O O Si O O O Si O O O Si O Si Si O O O O O O O Si O Si Si O O O Si O O Si O Si O Si O O O O Si O O Si O Si O O O O Si O O Si O O Si Si O O Si Si O Si Si O O O O Hf O O O O O O O O O Hf Hf O Hf Hf O O Hf O Hf O O O Hf O Hf Hf O O O O O O Hf Hf O O O Hf Hf O O Hf O Hf O O Hf O O O Hf O O O O Hf Hf O Hf O O O Hf O O O O Hf Hf Ta O O O Ta Ta O O Pr O O Ta O O Ta O O O O O Ta O O Pr O O", "tags": "10001001100001100100101100100110101011111001100111110011100001001111001122121112221222121112211211212121222122111212121122221221111222112111212111111111111111111111111111", "positions_angstrom": [[6.304, 9.042, 10.072], [10.329, 9.98, 5.621], [3.38, 1.358, 6.324], [6.757, 5.049, 8.518], [0.913, 9.379, 9.984], [6.169, 8.656, 5.821], [4.841, 9.188, 8.004], [2.097, 9.521, 11.065], [5.615, 6.71, 13.459], [3.032, 5.545, 5.396], [8.821, 7.913, 5.697], [7.364, 7.682, 6.365], [7.902, 3.769, 6.549], [8.207, 7.19, 10.268], [2.869, 2.252, 10.267], [0.332, 0.782, 6.44], [10.494, 8.426, 7.73], [4.13, 2.096, 9.31], [10.331, 9.633, 8.819], [9.469, 2.91, 8.546], [9.144, 4.658, 10.592], [4.723, 3.605, 9.146], [6.049, 5.589, 10.869], [5.147, 0.874, 9.696], [10.488, 4.592, 6.841], [1.016, 7.548, 5.431], [10.155, 3.64, 9.84], [3.54, 8.05, 6.059], [9.413, 3.357, 6.985], [5.55, 5.488, 12.414], [6.164, 4.109, 13.206], [0.295, 0.471, 8.043], [3.299, 4.19, 14.382], [10.304, 8.426, 6.099], [4.226, 9.197, 13.995], [1.853, 0.997, 6.004], [7.871, 0.777, 14.038], [8.233, 6.102, 12.636], [1.724, 2.019, 11.349], [4.054, 4.941, 12.027], [6.377, 2.645, 12.346], [9.912, 2.078, 6.117], [6.963, 6.157, 6.061], [6.599, 3.121, 10.804], [0.884, 4.587, 9.316], [3.625, 4.202, 6.162], [1.872, 6.428, 7.562], [1.943, 8.322, 12.155], [7.678, 8.434, 9.436], [3.577, 9.407, 10.375], [6.043, 4.338, 9.813], [7.735, 2.009, 12.979], [3.558, 1.579, 7.931], [3.666, 2.724, 5.473], [2.062, 3.074, 12.536], [4.941, 9.756, 9.533], [0.628, 2.202, 14.877], [4.324, 0.111, 5.857], [2.386, 6.914, 6.078], [5.187, 4.408, 6.53], [7.48, 7.823, 7.964], [0.997, 7.076, 12.562], [4.714, 9.126, 6.402], [2.556, 3.998, 7.386], [7.835, 1.414, 15.63], [8.969, 6.162, 11.236], [2.789, 4.481, 12.874], [1.849, 0.466, 11.805], [6.7, 4.818, 6.907], [1.29, 4.928, 7.798], [10.427, 6.871, 11.396], [8.811, 9.622, 9.382], [6.455, 5.762, 24.376], [1.205, 8.516, 22.616], [2.959, 3.25, 19.009], [1.197, 5.788, 22.424], [2.968, 6.991, 19.933], [1.389, 9.673, 18.739], [10.06, 4.637, 20.764], [4.709, 8.518, 22.604], [4.708, 0.543, 22.419], [6.456, 0.512, 24.372], [6.618, 8.11, 16.178], [2.953, 5.764, 24.37], [9.958, 9.636, 22.913], [8.203, 1.799, 24.009], [4.371, 7.907, 17.222], [8.204, 7.048, 24.006], [1.295, 0.425, 20.298], [3.042, 1.714, 20.259], [4.645, 4.432, 18.904], [4.705, 1.801, 24.003], [4.704, 3.267, 22.614], [6.621, 3.38, 19.283], [6.412, 4.768, 20.77], [9.955, 8.201, 24.441], [0.665, 2.138, 19.525], [7.999, 0.445, 20.234], [6.453, 8.203, 24.428], [4.653, 5.845, 20.278], [4.705, 7.053, 23.998], [4.716, 9.672, 18.814], [6.453, 2.953, 24.437], [6.64, 3.406, 17.214], [1.201, 3.264, 22.613], [9.952, 5.759, 24.376], [8.211, 8.513, 22.616], [10.21, 8.424, 17.992], [9.95, 4.383, 22.906], [9.952, 2.951, 24.434], [5.902, 7.172, 19.342], [9.846, 7.22, 16.422], [1.188, 5.806, 20.308], [2.952, 4.384, 22.906], [9.868, 10.146, 20.671], [2.958, 8.203, 24.427], [6.109, 1.372, 16.928], [9.958, 0.511, 24.385], [9.819, 1.143, 15.909], [8.157, 8.215, 18.52], [2.952, 2.952, 24.433], [2.958, 9.636, 22.902], [8.21, 0.537, 22.428], [4.706, 5.788, 22.421], [8.484, 2.231, 19.424], [1.203, 1.8, 24.005], [2.959, 0.511, 24.37], [2.924, 4.571, 20.782], [1.213, 4.538, 18.734], [6.469, 9.755, 20.813], [4.694, 7.548, 15.177], [6.455, 4.384, 22.908], [8.201, 3.26, 22.613], [1.202, 7.05, 24.005], [6.419, 1.828, 20.645], [9.954, 10.153, 17.109], [8.202, 5.787, 22.424], [3.033, 8.506, 18.653], [2.655, 2.664, 17.141], [3.012, 9.753, 20.769], [1.2, 0.541, 22.424], [10.439, 7.237, 19.727], [6.462, 9.636, 22.902], [4.782, 0.584, 20.266], [2.251, 2.908, 15.341], [9.839, 2.802, 17.148], [2.797, 7.06, 15.047], [8.326, 4.644, 18.787], [9.925, 3.476, 18.828], [1.141, 6.588, 15.74], [5.022, 1.929, 18.604], [5.044, 10.483, 16.118], [8.2, 6.474, 20.151], [5.521, 2.353, 15.189], [3.115, 1.36, 14.667], [6.299, 4.197, 15.46], [1.729, 5.66, 12.755], [0.265, 2.454, 10.774], [6.266, 8.621, 17.972], [0.265, 7.268, 14.034], [7.073, 10.502, 18.241], [7.886, 5.046, 15.254], [6.647, 10.274, 13.913], [1.212, 4.782, 15.82], [4.743, 0.451, 14.219], [5.144, 1.634, 12.625], [1.608, 7.494, 17.437], [8.285, 7.21, 14.566], [5.174, 5.559, 15.834], [9.329, 0.128, 14.165]]}, "notes_on_the_results": {"known_limit": "Where our DFT code holds a lanthanide's 4f shell in the core, it uses pslibrary's PAW files with an added f projector. That projector was set by agreement with VASP, so a repeat in VASP isn't wholly independent. "}, "run_times": ["melt and quench of 2 cells with the learned potential PET-MAD, 64 runs (170 atoms): 3,091 to 5,997 s each on 4 vCPUs (AMD EPYC, Intel Xeon).", "r²SCAN relaxation in our DFT code, 128 runs (170 atoms): 136 to 836 s each on 16 vCPUs (AMD EPYC, Intel Xeon).", "HSE06 single point in our DFT code, 4 runs (170 atoms): 491 to 578 s each on 16 vCPUs (AMD EPYC)."]}